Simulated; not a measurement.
{"formula": "BiIn2AlS6", "space_group": "C2/c", "property": "orbital make-up of the electronic states", "method": {"name": "r²SCAN+rVV10, with Löwdin's projections of the states", "program": "our DFT code", "known_error": "In our tests on 61 crystals, our DFT code and VASP agreed within 0.05 eV on a centre and 1 point on a share nine times in ten, but another choice of orbitals often changes a share by 10 to 60% of itself, and typically moves a centre by 0.1 eV, or by 0.3 for an early metal's d and 0.7 for a metal's p."}, "notes": ["Our DFT code projects the states on free atoms' orbitals, made orthogonal by Löwdin's method, and our own script averages over energy, so counts and shares are approximate.", "A shell's centre is the mean energy of the middle 80% of its filled states, over all its element's atoms, and its marks are the means around their 10% and 90% points. Its count includes its share of the bonds, so a formally empty shell has one too.", "Energies are from the valence-band top, and states are counted down to −17 eV. A shell may have gaps between its marks, so its centre is a mean and needn't be a level. Weight in a distant band can pull a mark far out, and the centre too.", "The shares of the highest filled and the lowest empty state are means over any states that are degenerate with them. Those within 0.3 eV can differ, since a flatter band nearby can outweigh that state.", "The rest of the states lies in shells that aren't named, such as most elements' outer s, or in no orbital, as between the atoms.", "These states are calculated without spin–orbit coupling, which would split Bi 6p and In 5p.", "The remaining notes are on the crystal's structure and ground state.", "Without spin–orbit coupling, the gap in r²SCAN+rVV10 of a compound of Pb, Bi or Po can be far wider than the real one, as it is in PbTe and Bi₂Te₃.", "With spin–orbit coupling a gap in r²SCAN+rVV10 is usually too narrow, so it needn't be nearer the real one than the gap without."], "structure": {"cell": {"a": 11.967, "b": 13.047, "c": 6.923, "beta": 112.37}, "sites": [["Bi", "4e", 0, 0.0997, 0.25], ["In", "8f", 0.1203, 0.4139, 0.1543], ["Al", "4e", 0, 0.8246, 0.25], ["S", "8f", 0.1269, 0.2312, 0.0651], ["S", "8f", 0.1204, 0.4116, 0.5161], ["S", "8f", 0.1297, 0.0676, 0.6777]], "relaxed_in": "r²SCAN+rVV10", "starting_structure": "a calculated one from the Alexandria database"}, "values": {"filled_shells": {"Bi 6s": {"electrons_per_atom": 2.0, "centre_eV": -9.77, "lower_mark_eV": -13.4, "upper_mark_eV": -2.7}, "Bi 6p": {"electrons_per_atom": 2.1, "centre_eV": null, "lower_mark_eV": null, "upper_mark_eV": -1.9}, "In 5s": {"electrons_per_atom": 0.9, "centre_eV": -6.19, "lower_mark_eV": -12.8, "upper_mark_eV": -3.6}, "In 5p": {"electrons_per_atom": 1.5, "centre_eV": null, "lower_mark_eV": null, "upper_mark_eV": -1.7}, "Al 3p": {"electrons_per_atom": 1.6, "centre_eV": null, "lower_mark_eV": null, "upper_mark_eV": -1.9}, "S 3p": {"electrons_per_atom": 4.7, "centre_eV": -2.3, "lower_mark_eV": -4.9, "upper_mark_eV": -0.6}}, "shares_within_0.3_eV_of_the_valence_band_top_percent": {"S 3p": 88, "Bi 6s": 6, "In 5p": 1, "Bi 6p": 1, "Al 3p": 1, "the rest": 3}, "shares_within_0.3_eV_of_the_conduction_band_bottom_percent": {"Bi 6p": 36, "S 3p": 23, "In 5s": 18, "Al 3p": 8, "In 5p": 1, "the rest": 14}, "shares_of_the_highest_filled_state_percent": {"S 3p": 90, "Bi 6s": 6, "Al 3p": 1, "Bi 6p": 1, "the rest": 3}, "shares_of_the_lowest_empty_state_percent": {"Bi 6p": 34, "S 3p": 22, "In 5s": 21, "Al 3p": 10, "the rest": 13}}, "ground_state": {"method": "r²SCAN+rVV10", "program": "our DFT code", "energy_above_hull_meV_per_atom": 86, "magnetic_order": "none"}, "notes_on_the_results": {"notes": ["Part of Bi 6p lies far down, among the s bands, which pull its lower mark down to −10.9 eV, and can pull its centre too, which comes out at −3.95 eV, so neither is given as a value.", "Part of In 5p lies far down, among the s bands, which pull its lower mark down to −12.7 eV, and can pull its centre too, which comes out at −5.84 eV, so neither is given as a value.", "Part of Al 3p lies far down, among the s bands, which pull its lower mark down to −13.0 eV, and can pull its centre too, which comes out at −6.78 eV, so neither is given as a value."]}, "run_times": {"this_property": ["Our DFT code, r²SCAN+rVV10 single point with density of states (20 atoms, 36 k-points, 441-point k-mesh for the density of states): 59 s on 16 vCPUs (AMD EPYC)."]}}